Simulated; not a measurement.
{"formula": "Al2SiSe", "space_group": "I-42d", "property": "Pockels effect", "method": {"name": "r²SCAN perturbation theory for χ⁽²⁾, the Raman tensors, the Born charges and the vibrations at Γ, in a clamped cell at 0 K and at low optical frequency", "program": "The DFT code, with our own scripts for combining those by Veithen, Gonze and Ghosez's formula", "known_error": "In our tests on three crystals whose gaps in r²SCAN are under 1.5 eV, CdSe's r was 0.9 times the measured one, GaAs's 1.4 times, and CuCl's had the wrong sign."}, "notes": ["r is in Voigt's notation, with x, y and z along a, b and c. Symmetry gives the entries that aren't listed, and all change sign in the inverted crystal.", "Each largest value is over all polarisations of the light and directions of the field. The field's sense, which isn't given, is the one that makes r positive, and its parts' signs follow that.", "A field E changes the refractive index n by −n³rE/2.", "The remaining notes are on the crystal's structure and ground state.", "The gap in r²SCAN is typically 20 to 30% too narrow, by our tests."], "structure": {"cell": {"a": 5.702, "c": 11.528}, "sites": [["Al", "8d", 0.2298, 0.25, 0.125], ["Si", "4a", 0, 0, 0], ["Se", "4b", 0, 0, 0.5]], "relaxed_in": "r²SCAN", "starting_structure": "a calculated one from the Alexandria database"}, "values": {"largest_r_pm_per_V": 2.21, "largest_n3r_pm_per_V": 58.7, "largest_n3r_over_the_permittivity_along_the_field_pm_per_V": 4.97, "of_the_largest_r": {"light_polarised": "at θ = 62° from z and φ = 45° from x", "field": "at θ = 42° from z and φ = 45° from x", "electrons_part_pm_per_V": 2.4, "ions_part_pm_per_V": -0.19, "clamped_permittivity_along_the_field": 11.8, "vibrations_that_give_most": [{"frequency_cm-1": 460, "part_pm_per_V": -0.13, "kinetic_energy": "51% on Si and 49% on Al"}, {"frequency_cm-1": 476, "part_pm_per_V": -0.13, "kinetic_energy": "51% on Al and 49% on Si"}, {"frequency_cm-1": 157, "part_pm_per_V": 0.08, "kinetic_energy": "37% on Al, 34% on Si and 29% on Se"}]}, "r_pm_per_V": {"r63": 2.11, "r41": 1.77}, "electrons_parts_pm_per_V": {"r63": 2.16, "r41": 2.08}, "ions_parts_pm_per_V": {"r63": -0.04, "r41": -0.3}, "refractive_indices_for_light_polarised": {"across c": 2.971, "along c": 3.028}}, "ground_state": {"method": "r²SCAN", "program": "dft", "energy_above_hull_meV_per_atom": 71, "magnetic_order": "none"}, "notes_on_the_results": {"notes": ["The electrons' response keeps r²SCAN's own gap, which is about 1.5 eV on its k-mesh, though a mesh can miss the band edges. The cell is clamped, as above its acoustic resonances, so the part that a piezoelectric strain adds is left out.", "The product n³r is largest for about the same light and field as r.", "The ratio of n³r to the clamped permittivity along the field is largest for about the same light and field as r."]}, "run_times": {"this_property": ["r²SCAN DFPT Raman tensors and χ⁽²⁾ with their ground state (8 atoms, 4×4×4 k-mesh, 9×9×9 k-mesh for the density and further k-points of its own for the field's response): 2.1 min on 16 vCPUs (AMD EPYC).", "r²SCAN DFPT Γ-point phonons, permittivity and Born charges with their ground state (8 atoms, 75 k-points, further k-points of its own for the field's response): 26 s on 16 vCPUs (AMD EPYC).", "Together these used 40 vCPU-minutes."]}}